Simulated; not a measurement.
{"formula": "Rb2Na4Co2O5", "space_group": "P4_2/mnm", "property": "magnetic ordering temperature, exchange couplings and magnons", "method": {"name": "r²SCAN linear response, with a classical Monte Carlo", "program": "The DFT code and UppASD 6.0.2", "known_error": "On insulators it came within a fifth of the measured ordering temperature for 10 of 16 in our first test, but within a quarter for only 3 of 11 in a second, where it gave 0.5 to 5 times the measured one."}, "notes": ["The spins are turned slightly, with all the electrons free to relax, and the energy is mapped on E = −Σ J e·e over pairs of unit vectors, so a positive J favours parallel spins.", "The response is on a k-mesh of 75 points, with 272 empty bands and a smearing of 0.05 eV.", "The response leaves out the U with which the crystal was relaxed.", "The Curie–Weiss temperature is much rougher than an ordering temperature, and can have the wrong sign where couplings compete.", "A coupling's neighbours are the number of such pairs that an atom of its first site has, on average.", "With the same couplings, quantum spins S would have mean-field and Curie–Weiss temperatures (S + 1)/S times as large as these classical ones.", "An element's sites are numbered as they come in the structure.", "The remaining notes are on the crystal's structure and ground state.", "In our tests on oxides, the gap in r²SCAN with a U missed measured ones by 0.5 eV on average, and was about as often too wide as too narrow.", "r²SCAN+U can choose the wrong magnetic order, or give one to a crystal that really has none."], "caution": "Some of these results are doubtful; see the notes after them.", "structure": {"cell": {"a": 6.44, "c": 10.134}, "sites": [["Rb", "4f", 0.304, 0.304, 0], ["Na", "4d", 0, 0.5, 0.25], ["Na", "4e", 0, 0, 0.2234], ["Co", "4g", 0.2098, 0.7902, 0], ["O", "2a", 0, 0, 0], ["O", "8j", 0.2213, 0.2213, 0.3322]], "relaxed_in": "r²SCAN+U (U = 2.3 eV on Co)", "starting_structure": "a measured one from the Crystallography Open Database"}, "values": {"neel_temperature_K": 16, "mean_field_temperature_K": 351, "curie_weiss_temperature_K": -357, "model_keeps_the_order": true, "magnon_bandwidth_meV": 25, "mean_spins_with_what_they_induce_μB": {"Co": 2.87}, "chief_couplings": [{"pair": "Co–Co", "distance_Å": 3.82, "neighbours": 1, "spins": "opposed", "J_meV": -86.1}, {"pair": "Co–Co", "distance_Å": 4.61, "neighbours": 2, "spins": "opposed", "J_meV": -2.5}, {"pair": "Co–Co", "distance_Å": 6.03, "neighbours": 8, "spins": "half opposed", "J_meV": 0.08}, {"pair": "Co–Co", "distance_Å": 6.44, "neighbours": 4, "spins": "parallel", "J_meV": -0.3}]}, "ground_state": {"method": "r²SCAN+U", "program": "dft", "energy_above_hull_meV_per_atom": 0, "magnetic_order": "antiferromagnetic"}, "notes_on_the_results": {"notes": ["In this calculation it is an insulator. The moment on O2 (0.19 μB) counts as induced, and not as a spin.", "All of one atom's couplings add up to: Co +90.6 meV. In such a sum each counts as positive where it favours this order. The model fades them out between 7 and 14 Å, and each sum is of the faded ones, though the chief couplings are given whole. In the model, parallel spins lie 92 meV per spin above this order, with the structure held.", "This order isn't quite stable in the model, but cooling it in UppASD finds nothing that is lower by a thousandth of its energy.", "In one direction its order has next to no stiffness, since its layers or chains are hardly coupled or since couplings cancel, and a lone layer or chain of such spins never quite orders. So the Monte Carlo's figure is only an estimate: the temperature at which the order spreads across the finite sample that was simulated, or across one of its layers. Whether and where the real crystal orders would depend on its anisotropy and on quantum fluctuations, which are left out.", "The magnons are from linear spin-wave theory without anisotropy, and a softer mode lies below the long waves, so no speed is given for them."]}, "run_times": {"this_property": ["r²SCAN single point (26 atoms, 36 k-points, spin-polarised, light settings): 83 s on 4 vCPUs (AMD EPYC).", "r²SCAN single point with exchange couplings (26 atoms, 75 k-points, spin-polarised): 9.4 min on 16 vCPUs (AMD EPYC).", "UppASD, classical Heisenberg Monte Carlo temperature scan with the model's ground state and spin waves (4 spins and 226 couplings per cell, supercells of some thousands of spins): 25 s on 16 vCPUs (Intel Xeon).", "Together these used 2.7 vCPU-hours."]}}